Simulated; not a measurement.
{"subject": "A step of wet etching: the Si–N bond of Si(OH)₃–NH₂, attacked in water by HF₂⁻, with 6 further water molecules", "context": "The cluster is a free molecule that stands for one site of silicon nitride, with no lattice to hold it. The etchant is met in buffered and dilute HF. Clusters and etchants are crossed systematically, so this needn't be a workable etch, and one step's rate isn't a film's etch rate.", "cluster_smiles": "O[Si:1](O)(O)[NH2:2]", "etchant_smiles": "[F-:3].F", "numbered_atoms": "1 is the centre, 2 leaves it, and 3 or an atom like it attacks. Protons on N, O, S and halogens are free to move, so the names are of the starting forms.", "total_charge": -1, "method": {"search": "A learned potential (OrbMol-v2), with a correction for the solvent that we fitted to DFT, searched at random for the complexes, intermediates and saddles, with protons passing directly or by way of the other molecules. It kept only paths on which the named etchant breaks the named bond, though a water may bind the centre too, and which leave the cluster's other bonds whole. So an attack by another of the molecules, on another bond or on a capping group may be faster. Most of that search ran on a quicker network that we taught to copy the potential, which then refined the lowest. All structures are closed shells, so no path by way of radicals, or of the solid's own electrons and holes, was searched.", "structures_and_vibrations": "B3LYP-D4 in PySCF, in a C-PCM continuum of water with SMD's radii (but at least 2 Å for metals), then converged the lowest candidates, followed each saddle downhill to both its ends by relaxations in short steps, and gave the vibrations, by differences of its forces. Its basis is def2-SVP on H to F, and def2-TZVP on heavier atoms without the main groups' f functions, with diffuse functions on N, chalcogens and halogens. Every structure, vibration and energy here is from DFT or beyond. ", "energies": "Final energies are single points by PySCF, in the def2-TZVPD basis with density fitting, in SMD's continuum of water at 25 °C, with SMD18's radii for Br and I and at least 2 Å for each metal. Elements past Kr have def2's scalar-relativistic core potentials, and there is no other relativity, no spin–orbit coupling and no counterpoise correction. The second continuum is C-PCM, with 1.2 times the van der Waals radii (1.32 Å for H, and at least 2.4 Å for metals) and no surface tensions. The values in a vacuum are on the same structures. There most ions with two or more negative charges don't bind their last electrons, which only the basis holds in. CCSD(T) is a composite estimate of its basis limit in a vacuum, with ωB97M-V's solvation energy added: Hartree–Fock in quadruple zeta, MP2's correlation extrapolated from triple and quadruple zeta (both by PySCF), and Psi4's DLPNO-CCSD(T) less its local MP2 in triple zeta, with its normal cut-offs, but for a tight one on pairs and looser ones on triples. The bases are jun-cc-pV(n+d)Z for H, B to F and Al to Cl, cc-pwCVnZ for the d block, and aug-cc-pwCVnZ less its highest diffuse shell for the heavier p block, with core potentials from Cu on. The d block's outer cores and the heavier p block's d shells are correlated, and other cores are frozen. On 14 small reactions of ours, the local approximation was 0.014 eV (0.6% of their mean size) from canonical CCSD(T) on average, and at most 0.04 eV (3%), and bound every complex a little too weakly.", "charges_and_bond_orders": "Charges, Wiberg's bond orders (both in intrinsic atomic orbitals) and frontier levels are ωB97M-V's in SMD. Atoms are numbered by their lines in that point's own structure, and angles are in degrees.", "free_energies": "A free energy adds to each method's energy the zero-point and thermal terms of a rigid rotor and harmonic oscillator, with Grimme's free-rotor entropy for soft modes, at 1 mol/L. Each state is the lowest arrangement that was found for it, with no symmetry number or entropy of conformers, so values are for one bond. Changes of conformer and of hydrogen bonds, the moves of protons away from an intermediate's centre or within the reactants' and products' complexes, and a metal's uptake of water are all taken to be fast.", "barriers_and_rates": "The barrier is the largest rise in free energy along the path, from the separate reactants, their complex, or any intermediate that is reached before that rise's top. B3LYP-D4, with estimated thermal terms, judges which minima off the path are so reached. But where such a minimum seemed deep enough to raise the barrier, and its way in lay within about 30 kJ/mol of that top, ωB97M-V at 25 °C settles it for all methods. Every method's barrier is along the path that is lowest by ωB97M-V, which needn't be its own lowest. Rates are Eyring's, with no tunnelling or recrossing. The continuum is that of pure water at 25 °C at every temperature, which is a rough stand-in for a hot or concentrated bath, and its own entropy is counted in the energy. Bringing molecules together costs a gas's entropy here, so a barrier from the separate reactants probably grows too fast with temperature, by roughly 15 kJ/mol in 100 K, and these rates give no reliable activation energy."}, "known_errors": "These calculations missed their check against measurements, in every method. On 31 measured rates of molecules in water, ωB97M-V's barriers are 13 kJ/mol (17%) off on average, which is over a hundredfold in rate. It orders 49 of 53 clearly different pairs of molecules' rates rightly, but its differences are about as far off as the measured ones are large. Against 19 etch rates of Si, Ge and their compounds, each taken as one site's barrier, it's 27 kJ/mol (30%) off, and orders only 16 of 21 clear pairs rightly, so it doesn't predict selectivities. Its 22 activation energies are 30 kJ/mol (51%) too low on average. No molecule tested an oxidation, fluoride's attack on Si, or any bond of Si or Ge but Si–O, and nothing tested HfO₂, ZrO₂, a low-k film or any III–V compound but AlN. For Si–N bonds, ωB97M-V's barriers are 38 kJ/mol (40%) too low on average against six etch rates of silicon nitride, and they wrongly make it faster than silica in dilute HF. In our own tests, three new searches in place of the one, with an earlier and less thorough way of following them up, moved 102 barriers by 4 kJ/mol (6%) on average, 13 of them by over 10, and by at most 26. Converging and vibrating the structures again in a triple-zeta basis on every atom moved 21 smaller cases' barriers by 1.2 kJ/mol (1.4%) on average, and by at most 4. The forces leave out the grid's response. Adding it, on a finer grid, moved 34 structures' free energies by 0.3 kJ/mol on average (0.4% of a typical barrier), and by at most 3.", "separate_reactants": {"about": "The zero of every level is the cluster alone at 1 mol/L, and the etchant together with its waters at 1 mol/L, each in the continuum.", "cluster": {"centre": "Si2", "centre's_charge": 1.91, "centre's_neighbours": [{"atoms": "Si2–N1", "group": "NH₂, which leaves", "length_ang": 1.694, "bond_order": 0.83, "charge": -1.07, "hydrogen_bonds_accepted": 0}, {"atoms": "Si2–O3", "group": "OH", "length_ang": 1.649, "bond_order": 0.73, "charge": -0.92, "hydrogen_bonds_accepted": 0, "angle_from_the_leaving_atom": 118}, {"atoms": "Si2–O4", "group": "OH", "length_ang": 1.646, "bond_order": 0.74, "charge": -0.92, "hydrogen_bonds_accepted": 0, "angle_from_the_leaving_atom": 104}, {"atoms": "Si2–O5", "group": "OH", "length_ang": 1.644, "bond_order": 0.73, "charge": -0.92, "hydrogen_bonds_accepted": 0, "angle_from_the_leaving_atom": 111}], "highest_filled_eV": -10.012, "lowest_empty_eV": 0.642}, "etchant_with_its_waters": {"molecules": "HF₂⁻ + 6 H₂O", "highest_filled_eV": -11.17}}, "mechanism": "associative: the centre takes a new group, and the bond breaks afterwards", "lowest_path_found": [{"point": "the reactants' complex", "molecules": "SiH₆NO₃⁺ + 2 F⁻ + 6 H₂O", "free_energy_at_25_C_kJ_per_mol": {"ωB97M-V": 3.0, "PBE0-D3(BJ)": -9.2, "r²SCAN-D4": -11.3, "LC-ωPBE-D3(BJ)": -3.0, "ωB97M-V in C-PCM": 4.1}, "energy_without_thermal_terms_by_ωB97M-V_kJ_per_mol": -68.7, "centre": "Si2", "centre's_charge": 1.93, "centre's_neighbours": [{"atoms": "Si2–N5", "group": "NH₃, which leaves", "length_ang": 1.824, "bond_order": 0.54, "charge": -0.83, "hydrogen_bonds_accepted": 0}, {"atoms": "Si2–O1", "group": "OH", "length_ang": 1.62, "bond_order": 0.79, "charge": -0.94, "hydrogen_bonds_accepted": 1, "angle_from_the_leaving_atom": 104}, {"atoms": "Si2–O3", "group": "OH", "length_ang": 1.61, "bond_order": 0.83, "charge": -0.93, "hydrogen_bonds_accepted": 0, "angle_from_the_leaving_atom": 107}, {"atoms": "Si2–O4", "group": "OH", "length_ang": 1.615, "bond_order": 0.81, "charge": -0.93, "hydrogen_bonds_accepted": 0, "angle_from_the_leaving_atom": 107}]}, {"point": "saddle 1", "what": "Between the two ends of its descents, Si2–F6 forms.", "unstable_mode_per_cm": "114i", "that_mode_mostly_changes": ["Si2–F6"], "free_energy_at_25_C_kJ_per_mol": {"ωB97M-V": 23.9, "PBE0-D3(BJ)": 24.7, "r²SCAN-D4": 15.3, "LC-ωPBE-D3(BJ)": 23.6, "ωB97M-V in C-PCM": 28.4}, "energy_without_thermal_terms_by_ωB97M-V_kJ_per_mol": -45.7, "centre": "Si2", "centre's_charge": 1.9, "centre's_neighbours": [{"atoms": "Si2–N5", "group": "NH₃, which leaves", "length_ang": 1.854, "bond_order": 0.51, "charge": -0.79, "hydrogen_bonds_accepted": 0}, {"atoms": "Si2–O1", "group": "OH", "length_ang": 1.616, "bond_order": 0.8, "charge": -0.93, "hydrogen_bonds_accepted": 0, "angle_from_the_leaving_atom": 98}, {"atoms": "Si2–O3", "group": "OH", "length_ang": 1.611, "bond_order": 0.81, "charge": -0.94, "hydrogen_bonds_accepted": 0, "angle_from_the_leaving_atom": 99}, {"atoms": "Si2–O4", "group": "OH", "length_ang": 1.638, "bond_order": 0.76, "charge": -0.92, "hydrogen_bonds_accepted": 0, "angle_from_the_leaving_atom": 96}, {"atoms": "Si2–F6", "group": "F", "length_ang": 2.453, "bond_order": 0.15, "charge": -0.69, "hydrogen_bonds_accepted": 2, "angle_from_the_leaving_atom": 172}]}, {"point": "intermediate 1", "what": "an adduct", "molecules": "SiH₆NO₃F + F⁻ + 6 H₂O", "free_energy_at_25_C_kJ_per_mol": {"ωB97M-V": -28.5, "PBE0-D3(BJ)": -26.4, "r²SCAN-D4": -33.1, "LC-ωPBE-D3(BJ)": -27.5, "ωB97M-V in C-PCM": -25.8}, "energy_without_thermal_terms_by_ωB97M-V_kJ_per_mol": -105.7, "centre": "Si2", "centre's_charge": 1.89, "centre's_neighbours": [{"atoms": "Si2–N5", "group": "NH₃, which leaves", "length_ang": 1.962, "bond_order": 0.42, "charge": -0.77, "hydrogen_bonds_accepted": 0}, {"atoms": "Si2–O1", "group": "OH", "length_ang": 1.662, "bond_order": 0.71, "charge": -0.92, "hydrogen_bonds_accepted": 1, "angle_from_the_leaving_atom": 87}, {"atoms": "Si2–O3", "group": "OH", "length_ang": 1.663, "bond_order": 0.71, "charge": -0.92, "hydrogen_bonds_accepted": 1, "angle_from_the_leaving_atom": 88}, {"atoms": "Si2–O4", "group": "OH", "length_ang": 1.672, "bond_order": 0.71, "charge": -0.92, "hydrogen_bonds_accepted": 0, "angle_from_the_leaving_atom": 86}, {"atoms": "Si2–F6", "group": "F", "length_ang": 1.725, "bond_order": 0.49, "charge": -0.62, "hydrogen_bonds_accepted": 1, "angle_from_the_leaving_atom": 177}]}, {"point": "saddle 2", "what": "Between the two ends of its descents, Si2–N5 breaks.", "unstable_mode_per_cm": "51i", "that_mode_mostly_changes": ["Si2–N5"], "free_energy_at_25_C_kJ_per_mol": {"ωB97M-V": -20.7, "PBE0-D3(BJ)": -17.9, "r²SCAN-D4": -24.3, "LC-ωPBE-D3(BJ)": -17.3, "ωB97M-V in C-PCM": -19.9}, "energy_without_thermal_terms_by_ωB97M-V_kJ_per_mol": -67.8, "centre": "Si2", "centre's_charge": 1.97, "centre's_neighbours": [{"atoms": "Si2–N5", "group": "NH₃, which leaves", "length_ang": 3.178, "bond_order": 0.05, "charge": -0.86, "hydrogen_bonds_accepted": 0}, {"atoms": "Si2–O1", "group": "OH", "length_ang": 1.607, "bond_order": 0.82, "charge": -0.95, "hydrogen_bonds_accepted": 0, "angle_from_the_leaving_atom": 82}, {"atoms": "Si2–O3", "group": "OH", "length_ang": 1.63, "bond_order": 0.75, "charge": -0.92, "hydrogen_bonds_accepted": 1, "angle_from_the_leaving_atom": 75}, {"atoms": "Si2–O4", "group": "OH", "length_ang": 1.627, "bond_order": 0.76, "charge": -0.92, "hydrogen_bonds_accepted": 1, "angle_from_the_leaving_atom": 73}, {"atoms": "Si2–F6", "group": "F", "length_ang": 1.628, "bond_order": 0.59, "charge": -0.61, "hydrogen_bonds_accepted": 0, "angle_from_the_leaving_atom": 175}]}, {"point": "the products' complex", "molecules": "SiH₂O₃F⁻ + NH₄⁺ + F⁻ + 6 H₂O", "free_energy_at_25_C_kJ_per_mol": {"ωB97M-V": -39.5, "PBE0-D3(BJ)": -49.6, "r²SCAN-D4": -55.0, "LC-ωPBE-D3(BJ)": -41.1, "ωB97M-V in C-PCM": -41.7}, "energy_without_thermal_terms_by_ωB97M-V_kJ_per_mol": -115.1, "centre": "Si2", "centre's_charge": 1.92, "centre's_neighbours": [{"atoms": "Si2–N5", "group": "NH₄, which leaves", "length_ang": 3.741, "bond_order": 0, "charge": -0.63, "hydrogen_bonds_accepted": 0}, {"atoms": "Si2–O1", "group": "OH", "length_ang": 1.638, "bond_order": 0.76, "charge": -0.95, "hydrogen_bonds_accepted": 0}, {"atoms": "Si2–O3", "group": "OH", "length_ang": 1.649, "bond_order": 0.71, "charge": -0.93, "hydrogen_bonds_accepted": 1}, {"atoms": "Si2–O4", "group": "O", "length_ang": 1.586, "bond_order": 0.94, "charge": -1.06, "hydrogen_bonds_accepted": 3}, {"atoms": "Si2–F6", "group": "F", "length_ang": 1.628, "bond_order": 0.59, "charge": -0.61, "hydrogen_bonds_accepted": 0}]}], "barrier": {"at_25_C_kJ_per_mol": {"ωB97M-V": 23.9, "PBE0-D3(BJ)": 33.9, "r²SCAN-D4": 26.6, "LC-ωPBE-D3(BJ)": 26.6, "ωB97M-V in C-PCM": 28.4}, "range_over_the_methods_kJ_per_mol": 10.0, "that_range_as_percent_of_ωB97M-V's_barrier": 42, "by_ωB97M-V_it_runs": "from the separate reactants to saddle 1", "its_parts_by_ωB97M-V_kJ_per_mol": {"energy_in_a_vacuum": 14.0, "the_continuum": -59.7, "zero_point_energy": 17.1, "thermal_enthalpy": -1.0, "minus_T_times_entropy": 53.5}, "the_same_rise_by_the_structures'_B3LYP-D4_kJ_per_mol": 13.2}, "rates": [{"celsius": 25, "barrier_by_ωB97M-V_kJ_per_mol": 23.9, "log10_of_the_rate_per_second_with_1_mol_per_L_of_etchant": {"ωB97M-V": 8.6, "PBE0-D3(BJ)": 6.9, "r²SCAN-D4": 8.1, "LC-ωPBE-D3(BJ)": 8.1, "ωB97M-V in C-PCM": 7.8}, "log10_of_the_dilute_rate_constant_from_the_separate_reactants_by_ωB97M-V_L_per_mol_s": 8.6}, {"celsius": 80, "barrier_by_ωB97M-V_kJ_per_mol": 34.6, "log10_of_the_rate_per_second_with_1_mol_per_L_of_etchant": {"ωB97M-V": 7.8, "PBE0-D3(BJ)": 7.6, "r²SCAN-D4": 8.9, "LC-ωPBE-D3(BJ)": 7.8, "ωB97M-V in C-PCM": 7.1}}], "net_reaction": {"about": "That bond's reaction with the neutral reagent, between separate molecules in the continuum with no explicit water, each at 1 mol/L but for water, which is pure. Against eight measured equilibria, ωB97M-V's net reactions are 28 kJ/mol (109%) too favourable for the four in which HF replaces a borate's OH, and 6 (47%) off on average for the rest. Against the NBS tables (Wagman et al., J. Phys. Chem. Ref. Data 11, Suppl. 2, 1982), ωB97M-V in SMD hydrates a lone HF 14 kJ/mol (43%) too weakly, and a water 4 kJ/mol (16%) too strongly, which by itself makes the side with HF too high.", "smiles": "F + N[Si](O)(O)O >> N + O[Si](O)(O)F", "free_energy_at_25_C_kJ_per_mol": {"ωB97M-V": -78.5, "PBE0-D3(BJ)": -75.1, "r²SCAN-D4": -83.5, "LC-ωPBE-D3(BJ)": -74.2, "CCSD(T)": -80.0, "ωB97M-V in C-PCM": -81.8}, "energy_without_thermal_terms_by_ωB97M-V_kJ_per_mol": -76.3}, "other_saddles_or_held_points": {"about": "These are the structures' own B3LYP-D4 energies, with no thermal terms, above the reactants' complex. None is on the paths above.", "list": [{"between": ["intermediate 1", "an adduct"], "is_a_saddle": true, "energy_kJ_per_mol": 51.1, "changing_bonds_ang": ["O–H 1.25", "O–H 1.11", "O–H 1.35", "O–H 1.17"]}, {"between": ["the reactants' complex", "an adduct"], "is_a_saddle": true, "energy_kJ_per_mol": 61.6, "changing_bonds_ang": ["Si–F 2.34", "F–H 1.19", "O–H 1.16"]}]}, "starts_in_the_search": 9719, "series": ["Si–NH₂, with NH₂ or OH on the centre, in which what changes is the number of OH groups on the centre", "Si(OH)₃ bound to N, in which what changes is the group that leaves", "M(OH)₃–NH₂, in which what changes is the element M", "Si(OH)₃–NH₂ with each etchant"], "structures_ang": {"the separate cluster": ["N -0.417 1.092 0.897", "Si 0.075 -0.104 -0.197", "O 1.586 -0.743 -0.027", "O -1.065 -1.280 -0.042", "O 0.206 0.508 -1.717", "H -0.840 0.843 1.788", "H 0.068 1.985 0.951", "H 1.810 -1.150 0.822", "H -0.874 -2.156 -0.409", "H -0.549 1.004 -2.066"], "the reactants' complex": ["O 0.140 -1.662 0.936", "Si 0.654 -0.388 1.795", "O -0.313 -0.003 3.023", "O 2.170 -0.500 2.341", "N 0.605 1.002 0.615", "F -2.002 1.543 0.051", "F 1.798 -2.486 -0.723", "O -2.085 -0.997 -0.789", "O 1.695 -0.049 -1.791", "O -2.712 0.943 2.469", "O 3.785 -1.985 0.853", "O -1.493 2.577 -2.299", "O -0.773 -0.011 -3.070", "H 0.788 -2.058 0.242", "H 1.081 1.842 0.962", "H 2.841 -1.031 1.816", "H -0.385 1.277 0.381", "H 1.062 0.727 -0.292", "H -1.250 0.321 2.855", "H -2.158 -0.060 -0.483", "H -1.376 -1.363 -0.223", "H 0.861 -0.039 -2.320", "H 1.780 -0.986 -1.483", "H -3.384 0.246 2.424", "H -2.544 1.210 1.522", "H 3.101 -2.233 0.167", "H 4.449 -1.461 0.378", "H -1.748 2.250 -1.396", "H -2.312 2.920 -2.687", "H -1.247 -0.477 -2.342", "H -1.026 0.931 -2.931"], "saddle 1": ["O 0.301 1.613 1.191", "Si -0.485 0.239 1.517", "O -0.248 -1.083 0.629", "O -1.930 0.376 2.277", "N 0.486 -0.257 3.017", "F -2.040 0.917 -0.254", "F 0.635 -1.298 -1.736", "O -3.408 -1.196 -0.863", "O -0.629 0.939 -2.444", "O 1.250 2.341 -1.189", "O 2.784 -0.029 -0.834", "O -1.572 -2.713 -2.354", "O 3.043 -0.639 1.827", "H 0.595 1.904 0.286", "H 1.478 -0.409 2.723", "H -2.614 0.662 1.644", "H 0.153 -1.129 3.443", "H 0.486 0.455 3.756", "H 0.075 -1.115 -0.324", "H -2.906 -0.361 -0.637", "H -4.164 -0.902 -1.391", "H -1.230 0.972 -1.650", "H -0.148 0.086 -2.314", "H 1.294 3.283 -1.414", "H 0.561 1.931 -1.787", "H 2.037 -0.567 -1.201", "H 2.460 0.889 -0.928", "H -0.730 -2.237 -2.170", "H -2.246 -2.202 -1.852", "H 2.958 -0.400 0.867", "H 3.752 -0.071 2.164"], "intermediate 1": ["O 0.496 1.481 0.982", "Si -0.519 0.357 1.667", "O -0.299 -1.248 1.290", "O -1.552 0.774 2.914", "N 0.837 0.128 3.066", "F -1.756 0.601 0.490", "F 1.177 -0.854 -2.433", "O -2.722 -0.422 -1.895", "O -0.557 0.969 -3.116", "O -0.171 2.883 -1.237", "O 2.587 0.209 -0.514", "O -0.679 -2.162 -1.264", "O 2.407 -2.081 1.087", "H 0.158 1.976 0.191", "H 1.742 -0.159 2.681", "H -2.449 0.993 2.624", "H 0.570 -0.587 3.750", "H 0.995 0.993 3.589", "H -0.573 -1.556 0.391", "H -2.582 0.052 -1.053", "H -2.120 -1.193 -1.788", "H -1.388 0.546 -2.808", "H 0.141 0.290 -2.899", "H -1.007 3.366 -1.157", "H -0.332 2.208 -1.952", "H 2.058 -0.174 -1.267", "H 1.930 0.701 0.021", "H 0.087 -1.711 -1.740", "H -0.545 -3.115 -1.372", "H 2.620 -1.305 0.518", "H 1.446 -1.961 1.235"], "saddle 2": ["O -1.029 1.613 1.219", "Si -1.748 0.213 0.893", "O -1.102 -1.108 1.596", "O -2.160 -0.011 -0.665", "N 0.943 -0.314 -0.715", "F -3.187 0.385 1.635", "F 1.147 2.634 0.531", "O 1.299 -1.010 2.699", "O 2.758 1.098 1.826", "O -0.899 -3.521 0.286", "O -1.591 2.036 -2.541", "O 1.022 2.890 -2.035", "O -1.535 -2.215 -2.017", "H -0.134 1.948 0.881", "H 1.881 -0.045 -0.417", "H -1.868 -0.823 -1.169", "H 0.711 0.276 -1.514", "H 1.003 -1.272 -1.063", "H -0.175 -1.044 1.977", "H 1.845 -0.240 2.385", "H 1.798 -1.798 2.434", "H 3.138 1.621 2.547", "H 2.159 1.726 1.327", "H -1.585 -4.131 0.597", "H -1.022 -2.700 0.820", "H -0.663 2.314 -2.362", "H -1.780 1.344 -1.874", "H 1.119 2.782 -1.046", "H 1.660 2.271 -2.420", "H -1.271 -2.800 -1.262", "H -0.734 -2.117 -2.555"], "the products' complex": ["O -2.035 -1.933 1.090", "Si -0.462 -1.524 1.297", "O 0.467 -2.182 0.105", "O -0.208 0.023 1.542", "N -0.003 1.578 -0.742", "F 0.006 -2.405 2.584", "F -1.938 0.410 -2.152", "O 2.205 0.306 -2.140", "O -0.053 -1.382 -2.392", "O 2.268 0.835 2.017", "O -2.296 1.623 1.925", "O 3.034 -1.010 0.091", "O -3.446 0.030 -0.072", "H -2.614 -1.244 0.657", "H 0.237 -1.921 -0.834", "H -1.484 1.044 1.837", "H -2.900 0.191 -0.893", "H -0.071 2.582 -0.555", "H 0.744 -0.819 -2.486", "H -0.027 1.034 0.159", "H 2.920 0.543 -2.748", "H -0.812 -0.736 -2.344", "H 0.875 1.366 -1.245", "H 2.509 0.602 2.926", "H 1.316 0.534 1.910", "H 2.899 -0.342 0.805", "H -2.003 2.512 1.677", "H -0.812 1.250 -1.334", "H 2.204 -1.537 0.116", "H -3.155 0.720 0.566", "H 2.634 -0.148 -1.367"]}, "run_times": ["search by a learned potential (OrbMol-v2) plus a model of solvation (31 atoms): 1,140 s on 32 vCPUs (AMD EPYC).", "convergence of saddles, with the descents to their ends, by B3LYP-D4 in C-PCM water, in PySCF, 4 runs (31 atoms): 653 to 1,555 s each on 8 vCPUs (AMD EPYC, Intel Xeon).", "relaxation of the lowest candidates by B3LYP-D4 in C-PCM water, in PySCF, 3 runs (31 atoms): 467 to 526 s each on 8 vCPUs (AMD EPYC, Intel Xeon).", "vibrations by B3LYP-D4 in C-PCM water, in PySCF, 5 runs (31 atoms): 599 to 1,082 s each on 32 vCPUs (AMD EPYC, Intel Xeon).", "def2-TZVPD single points in PySCF, in four functionals in SMD water, and in ωB97M-V also in C-PCM and a vacuum, 6 runs (31 atoms): 661 to 909 s each on 8 vCPUs (AMD EPYC, Intel Xeon).", "search by a learned potential (OrbMol-v2) plus a model of solvation, 4 runs (2 to 10 atoms): 11 to 237 s each on 4 vCPUs (AMD EPYC).", "relaxation of the lowest candidates by B3LYP-D4 in C-PCM water, in PySCF, 5 runs (2 to 21 atoms): 12 to 281 s each on 4 vCPUs (AMD EPYC, Intel Xeon).", "vibrations by B3LYP-D4 in C-PCM water, in PySCF, 4 runs (2 to 10 atoms): 7 to 106 s each on 4 vCPUs (AMD EPYC).", "search by a learned potential (OrbMol-v2) plus a model of solvation (21 atoms): 1,103 s on 16 vCPUs (AMD EPYC).", "vibrations by B3LYP-D4 in C-PCM water, in PySCF (21 atoms): 340 s on 16 vCPUs (AMD EPYC).", "def2-TZVPD single points in PySCF, in four functionals in SMD water, and in ωB97M-V also in C-PCM and a vacuum, 5 runs (2 to 21 atoms): 11 to 374 s each on 4 vCPUs (AMD EPYC)."]}